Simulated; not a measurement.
{"formula": "RhGeSbO6", "space_group": "P-31c", "property": "electronic permittivity and Born charges", "method": {"name": "HSE06 perturbation theory, with the ions held, on the structure from r²SCAN", "program": "dft", "known_error": "In our tests of HSE06 on 19 crystals without moments, the electronic permittivity was typically 2% from the measured one, and at worst 35% too low."}, "notes": ["The indices and the reflectance, at normal incidence, hold well below the gap and above the vibrations, and the polarisability is by Clausius and Mossotti's relation. A single permittivity is a mean over directions, and the single index and the reflectance follow from the mean electronic permittivity. The principal indices are listed lowest first, and the birefringence is their spread.", "Tensors have x along a and y in the plane of a and b, and a Born tensor is that of the atom at its site's listed position, with a row for each direction of the field.", "The structure's stability wasn't tested in HSE06.", "The values leave out spin–orbit coupling.", "The remaining notes are on the crystal's structure and ground state.", "In our tests on compounds of Rh, Ir, Pd, Pt or Au with oxygen or a halogen, the gap in r²SCAN was typically 30 to 50% narrower than HSE06's, which may itself be too wide."], "caution": "Some of these results are doubtful; see the notes after them.", "structure": {"cell": {"a": 5.024, "c": 8.596}, "sites": [["Rh", "2b", 0, 0, 0], ["Ge", "2c", "1/3", "2/3", 0.25], ["Sb", "2d", "2/3", "1/3", 0.25], ["O", "12i", 0.0133, 0.3553, 0.1297]], "relaxed_in": "r²SCAN", "starting_structure": "a calculated one from the Alexandria database"}, "values": {"electronic_permittivity": 5.06, "refractive_index": 2.25, "principal_refractive_indices": [2.202, 2.273, 2.273], "birefringence": 0.071, "reflectance_below_the_gap": 0.148, "electronic_polarisability_Å3_per_formula_unit": 12.9, "electronic_permittivity_tensor": [[5.17, 0, 0], [0, 5.17, 0], [0, 0, 4.85]], "born_charges_e": [{"site": "Rh", "mean": 3.09, "tensor": [[3.14, -0.18, 0], [0.18, 3.14, 0], [0, 0, 2.99]]}, {"site": "Ge", "mean": 4.34, "tensor": [[4.56, 0, 0], [0, 4.56, 0], [0, 0, 3.9]]}, {"site": "Sb", "mean": 5.06, "tensor": [[5.26, 0, 0], [0, 5.26, 0], [0, 0, 4.66]]}, {"site": "O", "mean": -2.08, "tensor": [[-2.01, 0.21, 0.49], [0.24, -2.31, -0.92], [0.53, -0.92, -1.93]]}]}, "ground_state": {"method": "r²SCAN", "program": "dft", "energy_above_hull_meV_per_atom": 93, "magnetic_order": "none"}, "notes_on_the_results": {"notes": ["Where the gap without exact exchange is narrow or closed, as it is here, HSE06's electronic permittivity can be far off."]}, "run_times": {"this_property": ["HSE06 single point (18 atoms, 48 k-points): 30 s on 16 vCPUs (Intel Xeon).", "HSE06 DFPT permittivity and Born charges with their ground state (18 atoms, 48 k-points, further k-points of its own for the field's response): 4.5 min on 16 vCPUs (Intel Xeon).", "Together these used 81 vCPU-minutes."]}}